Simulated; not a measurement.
{"formula": "Sc5Rh4Si10", "space_group": "P4/mbm", "property": "phonon-limited electrical resistivity", "method": {"name": "Harmonic phonons and their coupling to the electrons by linear response in PBEsol, without spin–orbit coupling, and then the Boltzmann equation, whose result our own script scales to the converged plasma energy", "program": "dft", "known_error": "In our tests on 16 compounds, which were without spin–orbit coupling, it gave 0.45 to 1.6 times the measured resistivities, and typically 0.75 times."}, "notes": ["The mesh of phonons stands for a supercell 12 Å wide. The electrons' smearing of 0.4 eV, with which the phonons were calculated, can hide a weak charge-density wave. For the sums over the Fermi surface, the phonons and their coupling were interpolated onto a much denser mesh.", "The resistivity that is given without an axis is the inverse of the conductivity's mean over directions, the mean free path is a mean too, and the plasma energy a root mean square.", "In our tests on 19 superconductors, which were without spin–orbit coupling, λ in PBEsol missed the value inferred from experiment by a factor of 1.4 on average.", "It's in PBEsol since the DFT code's linear response in r²SCAN, as we've set it up, could have outlasted the time that we give a run."], "caution": "Some of these results are doubtful; see the notes after them.", "structure": {"cell": {"a": 12.341, "c": 4.044}, "sites": [["Sc", "2a", 0, 0, 0], ["Sc", "4h", 0.1137, 0.6137, 0.5], ["Sc", "4h", 0.3256, 0.8256, 0.5], ["Rh", "8i", 0.0205, 0.2458, 0], ["Si", "4g", 0.4341, 0.9341, 0], ["Si", "8i", 0.1637, 0.7992, 0], ["Si", "8j", 0.0039, 0.1537, 0.5]], "relaxed_in": "r²SCAN", "starting_structure": "a calculated one from the Materials Project"}, "values": {"resistivity_300K_microohm_cm": 96, "resistivity_by_axis_300K_microohm_cm": {"a": 200, "c": 46}, "resistivity_rise_300K_percent_per_K": 0.36, "resistivity_77K_microohm_cm": 16, "resistivity_of_8nm_wire_along_best_of_three_axes_300K_microohm_cm": 53, "current_weighted_mean_free_path_300K_nm": 2.6, "drude_lifetime_300K_fs": 5.8, "electronic_thermal_conductivity_by_wiedemann_franz_300K_W_per_m_K": 7.7, "plasma_energy_eV": 3.0, "plasma_energy_by_axis_eV": {"a": 1.9, "c": 4.3}, "root_mean_square_fermi_speed_1e6_m_per_s": 0.36, "states_of_both_spins_at_fermi_level_per_eV_per_atom": 0.41, "electron_phonon_coupling_lambda": 0.79, "transport_electron_phonon_coupling": 0.84, "phonon_energy_below_which_half_of_the_transport_coupling_lies_meV": 15, "phonon_energy_below_which_half_of_the_resistivity_at_77K_lies_meV": 13}, "ground_state": {"method": "r²SCAN", "program": "dft", "energy_above_hull_meV_per_atom": 32, "magnetic_order": "none"}, "notes_on_the_results": {"notes": ["The values aren't for the structure given, but for the one to which it relaxes again in PBEsol, where its volume is 1.8% smaller.", "In μΩ cm, the resistivity is 1207 times the transport coupling, λ_tr, over the square of the plasma energy in eV, times 0.96 for how fully 300 K excites the phonons, and times 0.86 for the rest: the current favours the states that scatter least, and the bands change within kT of the Fermi level. The rise with temperature and the value at 77 K are by Ziman's formula, which at 77 K lay 10 to 80% above the full Boltzmann equation in our tests.", "The mean free path is so short that a real crystal's resistivity would begin to saturate, below the value given. The wire is a square one along c, the best of three directions at right angles, whose walls scatter every electron diffusely. Wires in other directions may differ: in our two tests on cubic metals, they gave up to 7% more in NiAl, and about twice as much in ReO₃.", "The mean free path isn't scaled to the converged plasma energy, and its convergence with the mesh for the Fermi surface wasn't checked. With an eighth of the points on the mesh for the Fermi surface, the resistivity comes out within 1%, and the wire's differs by 1%. The density of states on the mesh for the Fermi surface is 6% above the converged one, so λ is probably about as much too high. The figure that is given for the states at the Fermi level is the converged one, and not the mesh's. The phonons' own mesh wasn't refined. The phonons were calculated directly at none of the wavevectors that would double the primitive cell, so an instability there could be missed."]}, "run_times": {"this_property": ["PBEsol single point (38 atoms, 16 k-points): 22 s on 4 vCPUs (Intel Xeon).", "PBEsol single point (38 atoms, 144 k-points): 19 s on 16 vCPUs (Intel Xeon).", "PBEsol relaxation (38 atoms, 81 k-points, 6 steps): 25 s on 16 vCPUs (Intel Xeon).", "PBEsol DFPT electron–phonon coupling with its ground state, Boltzmann resistivity and Eliashberg equations (38 atoms, 81 k-points, 3-point q-mesh, 1,536-point fine k- and q-mesh): 31 min on 60 vCPUs (AMD EPYC).", "Together these used 31 vCPU-hours."]}}